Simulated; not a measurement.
{"formula": "Rh3PtZn4", "space_group": "P4/mmm", "property": "relaxed structure and formation energy", "method": {"name": "r²SCAN", "program": "our DFT code", "known_error": "On alloys and other crystals with few anions or none in our tests, it missed measured formation enthalpies by 0.05 eV per atom and volumes by 1.5% on average. Its competing phases and elements may have used any of our builds. Put on one zero, their energies agreed within 0.13 meV per atom in nine of ten, but about one magnetic run in fifty ended in another state."}, "notes": ["A learned potential took the relaxation's first steps, and DFT finished it. No distortion of lower symmetry was looked for, except any that an order of spins or orbitals brings, so the crystal may be unstable against one.", "The values with spin–orbit coupling rest on a further run, with no atom moved. All the others leave it out. In our tests on six compounds, our DFT code and VASP differed by 0.01 eV per atom on average in the coupling's effect on the formation energy.", "The hull is built from a list of measured and predicted phases of these elements, in the same method. Most of those were relaxed by a learned potential and then loosely by DFT, which in a few left the potential's cell as it was.", "In our tests the cohesive energies of 22 transition metals missed by 0.4 eV per atom on average, and a compound carries its elements' errors in proportion.", "The states at the Fermi level are averaged over about 0.1 eV.", "A label such as Rh1 counts that element's sites, in the structure's order.", "The formation energy is relative to fcc Rh, fcc Pt and hcp Zn."], "values": {"formation_energy_eV_per_atom": -0.498, "energy_above_hull_meV_per_atom": 15, "cohesive_energy_eV_per_atom": 3.98, "band_gap_eV": 0.0, "states_at_fermi_level_per_eV_per_atom": 0.35, "unenhanced_sommerfeld_coefficient_mJ_per_K2_per_mol_of_atoms": 0.83, "density_g_per_cm3": 11.79, "volume_Å3_per_atom": 13.47, "magnetic_order": "none", "formation_energy_with_spin_orbit_eV_per_atom": -0.488, "band_gap_with_spin_orbit_eV": 0.0, "states_at_fermi_level_with_spin_orbit_per_eV_per_atom": 0.36, "dimensions_of_bonding": 3, "is_polar": false, "nearest_neighbours_Å": {"Rh–Zn": 2.57, "Pt–Zn": 2.64}, "neighbours": {"Rh1": "8 Zn at 2.59 Å and 6 Rh (2 at 2.96 and 4 at 3.00 Å)", "Rh2": "8 Zn (4 at 2.57 and 4 at 2.59 Å), 5 Rh (1 at 2.96 and 4 at 3.00 Å) and 1 Pt at 3.02 Å", "Pt": "8 Zn at 2.64 Å, 4 Pt at 3.00 Å and 2 Rh at 3.02 Å", "Zn1": "8 Rh at 2.59 Å and 6 Zn (1 at 2.94, 1 at 2.96 and 4 at 3.00 Å)", "Zn2": "4 Rh at 2.57 Å, 4 Pt at 2.64 Å and 5 Zn (1 at 2.94 and 4 at 3.00 Å)"}, "lowest_mixture_of_other_formulas": [{"formula": "Rh2PtZn3", "space_group": "P-3m1", "share_of_atoms": 0.5, "formation_energy_eV_per_atom": -0.536, "structure_is_from": "Alexandria"}, {"formula": "Rh5PtZn6", "space_group": "Cmmm", "share_of_atoms": 0.5, "formation_energy_eV_per_atom": -0.486, "structure_is_from": "Alexandria"}], "energy_above_that_mixture_meV_per_atom": 13}, "structure": {"cell": {"a": 3.001, "c": 11.969}, "sites": [["Rh", "1a", 0, 0, 0], ["Rh", "2g", 0, 0, 0.2473], ["Pt", "1b", 0, 0, 0.5], ["Zn", "2h", 0.5, 0.5, 0.1235], ["Zn", "2h", 0.5, 0.5, 0.3688]], "relaxed_in": "r²SCAN", "before_relaxation": {"source": "a calculated one from the Alexandria database", "space_group": "P4/mmm", "cell": {"a": 3.033, "c": 12.145}, "sites": [["Rh", "1a", 0, 0, 0], ["Rh", "2g", 0, 0, 0.2473], ["Pt", "1b", 0, 0, 0.5], ["Zn", "2h", 0.5, 0.5, 0.1231], ["Zn", "2h", 0.5, 0.5, 0.3691]]}}, "notes_on_the_results": {"notes": ["The crystal lies 15 meV per atom above another structure of this formula, one built by analogy with a form of Sc₄Rh₃Pt, in space group R-3m. That structure has a formation energy of −0.514 eV per atom and 13.5 Å³ per atom, and is listed with 8 atoms in its primitive cell. On its own mesh of k-points, that structure's gap is zero in r²SCAN.", "No lower state came from starting with parallel spins."]}, "run_times": {"relaxation_and_ground_state": ["The learned potential PET-MAD, first guess at the structure, which DFT may not use (8 atoms): 12 s on 4 vCPUs (AMD EPYC).", "Our DFT code, r²SCAN single point, 5 runs (8 atoms): from 6 s (288 k-points, light settings) to 10 s (288 k-points, spin-polarised, light settings) on 4 vCPUs (AMD EPYC), summing to 42 s.", "Our DFT code, r²SCAN relaxation (8 atoms, 324 k-points, 4 steps): 12 s on 4 vCPUs (AMD EPYC).", "Our DFT code, r²SCAN single point with band energies (8 atoms, 392 k-points, bands at 207 k-points): 17 s on 4 vCPUs (AMD EPYC).", "Our DFT code, r²SCAN single point with density of states (8 atoms, 200 k-points, 1,600-point k-mesh for the density of states): 13 s on 4 vCPUs (AMD EPYC).", "Our DFT code, r²SCAN+SOC single point with density of states (8 atoms, 200 k-points, 1,600-point k-mesh for the density of states): 13 s on 16 vCPUs (AMD EPYC).", "Together these used 9.9 vCPU-minutes."]}}